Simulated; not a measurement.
{"material": "Pt2Al", "space_group": "Pmma (51)", "method": "Plane-wave PAW DFT in our DFT code, on a perfect, fully ordered crystal, which may really be disordered, or stable only at another pressure or temperature. The main method, r²SCAN, relaxed it at 0 K within its space group, and searched its primitive cell for a lower electronic or magnetic state. Its Fermi surface is in r²SCAN, PBEsol, LAK (the meta-GGA of Lebeda, Aschebrock and Kümmel), HSE06 and r²SCAN with spin–orbit coupling, all from that structure and any moments, with no further search. Spin–orbit coupling is left out unless it's named. The interpolated bands were cut into sheets at a row of energies, for a thermal mean at 295 K, and Chambers's formula was summed over the electrons' semiclassical orbits on them, without magnetic breakdown. Except in any section on phonons, the scattering isn't calculated. Every state is assumed to have either the same mean free path λ or the same relaxation time, whose size then cancels from the weak-field Hall coefficient. In r²SCAN, PBEsol and r²SCAN with spin–orbit coupling the sheets are the program's coarser ones, since the run with the usual ones failed. The Hall tensors for assumed scattering in r²SCAN, PBEsol and r²SCAN with spin–orbit coupling, at 295 K, and any bands' parts of them, come instead from further runs, in which our own code summed the weak-field limit of Chambers's formula over the sheets' triangles, with no orbits. Those sheets were cut at the usual accuracy.", "definitions": "The Hall tensor R is that of E = (R B) × J, and is negative for electrons. Its mean is a third of its trace. The Hall density is 1/|eR|, from that mean, and counts the carriers only for a single round pocket. ρλ is the resistivity times an equal path, and its mean is that of the mean conductivity. The Hall mobility is the size of the mean R over the mean resistivity, so in an anisotropic metal it mixes directions. It's left out where the anisotropy is extreme, or puts it above the mobility for every choice of axes. The ballistic conductance is per area of the named plane. x lies along a, y in the plane of a and b, and z at right angles to both.", "tests": "Our tests, as shares of a Hall tensor's largest component (or of 0.5e-10 m³/C, if that is more), for assumed scattering: in the main method, finer meshes and sheets moved about 4,000 metals' tensors at 0 K by a median 0.3%, about one in 100 by over 10%, and the worst by 56%. Our own sum over the triangles stands in for the orbits where the usual sheets failed, where ρλ differs over tenfold between directions, or where the tensors at 0 and 295 K lie very far apart. In PBEsol, VASP with BoltzTraP2 repeated 131 cells of up to 8 atoms within a median 2.5% for equal paths and 5% for equal times, though a tenth were over about 20% off, and the worst 73%. The finer settings moved the mean transverse magnetoresistance at 100 T nm by a median 0.3% of itself and up to 20%, where it's over 0.001%. HSE06's k-mesh is twice as coarse as the others', and neither it nor the phonons' meshes were tested.", "lab_check": "Our Hall coefficients missed their lab check, which was fixed beforehand for equal paths. In 15 nonmagnetic compounds at room temperature, two of them silicides and none an aluminide, the main method's differed from the measured ones by a median 59%, with one sign wrong, and 5 of 14 elements' signs were wrong too. For equal times the compounds' differed by 57%, with no sign wrong. With the phonons' own scattering they differed by 39%, with no sign wrong, in the 14 that gave a value. Most of the measurements are of films or were read off figures, and three doubtful ones were left out. Other studies of three of our worst misses, which we looked for only afterwards, differ from those used by up to tenfold and lie nearer to ours, so these figures may overstate our errors up to twofold.", "series": ["The Al–Pt system: Hall coefficients"], "doubts": ["Some of these results are doubtful; see the notes after them."], "with_the_phonons'_scattering": "Its phonons weren't calculated, so its stability is unchecked too.", "Hall_coefficient_at_295_K_for_assumed_scattering_1e-10_m3_C": {"r²SCAN": {"equal_mean_free_paths": {"field along a": 0.133, "field along b": 1.67, "field along c": 14.6, "mean": 5.46}, "equal_relaxation_times": {"field along a": -14.2, "field along b": -12.0, "field along c": 2.87, "mean": -7.75}}, "PBEsol": {"equal_mean_free_paths": {"field along a": -1.9, "field along b": -2.64, "field along c": 15.9, "mean": 3.8}, "equal_relaxation_times": {"field along a": -18.8, "field along b": -19.5, "field along c": 2.87, "mean": -11.8}}, "LAK": {"equal_mean_free_paths": {"field along a": -1.22, "field along b": -2.32, "field along c": 13.1, "mean": 3.2}, "equal_relaxation_times": {"field along a": -15.3, "field along b": -15.8, "field along c": 3.58, "mean": -9.2}}, "HSE06": {"equal_mean_free_paths": {"field along a": 1.54, "field along b": 4.04, "field along c": 16.6, "mean": 7.4}, "equal_relaxation_times": {"field along a": -18.3, "field along b": -12.2, "field along c": 0.262, "mean": -10.1}}, "r²SCAN with spin–orbit coupling": {"equal_mean_free_paths": {"field along a": 10.5, "field along b": 4.87, "field along c": 33.8, "mean": 16.4}, "equal_relaxation_times": {"field along a": -4.3, "field along b": -10.3, "field along c": 9.1, "mean": -1.82}}}, "its_mean_for_equal_paths": {"sign": "All 5 methods with a value have it positive, though they share that assumption.", "range_across_methods_1e-10_m3_C": 13.2, "as_percent_of_their_mean_size": 180.0, "equal_times_give_the_opposite_sign_in": ["r²SCAN", "PBEsol", "LAK", "HSE06", "r²SCAN with spin–orbit coupling"]}, "by_band_in_r²SCAN_for_equal_paths": {"about": "The bands near the Fermi level, upwards in energy, but for those with next to no part. Two that a screw axis sticks together on a face of the zone count as one.", "bands": [{"percent_of_the_conductivity": 0.0, "part_of_the_mean_Hall_coefficient_1e-10_m3_C": 0.008}, {"percent_of_the_conductivity": 59.9, "part_of_the_mean_Hall_coefficient_1e-10_m3_C": 27.2}, {"percent_of_the_conductivity": 39.8, "part_of_the_mean_Hall_coefficient_1e-10_m3_C": -21.3}, {"percent_of_the_conductivity": 0.3, "part_of_the_mean_Hall_coefficient_1e-10_m3_C": -0.463}]}, "magnetoresistance": {"about": "The rise of the resistivity in a field, in % and to no finer than 0.001, for equal paths. It depends only on the field times the path. A mean is over fields and currents along x, y and z. These values have no lab check.", "transverse_mean": {"r²SCAN": {"100 T nm": 3.2, "1000 T nm": 98.0}, "PBEsol": {"100 T nm": 3.2, "1000 T nm": 97.0}, "LAK": {"100 T nm": 3.1, "1000 T nm": 92.0}, "HSE06": {"100 T nm": 3.5, "1000 T nm": 100.0}, "r²SCAN with spin–orbit coupling": {"100 T nm": 3.9, "1000 T nm": 120.0}}, "longitudinal_mean": {"r²SCAN": {"100 T nm": 1.1, "1000 T nm": 16.0}, "PBEsol": {"100 T nm": 1.1, "1000 T nm": 16.0}, "LAK": {"100 T nm": 1.0, "1000 T nm": 15.0}, "HSE06": {"100 T nm": 1.1, "1000 T nm": 16.0}, "r²SCAN with spin–orbit coupling": {"100 T nm": 0.89, "1000 T nm": 14.0}}, "in_r²SCAN_at_100_T_nm": {"field along x": {"current along x": 0.95, "current along y": 2.6, "current along z": 3.2}, "field along y": {"current along x": 2.5, "current along y": 0.85, "current along z": 2.6}, "field along z": {"current along x": 4.1, "current along y": 4.2, "current along z": 1.4}}}, "Fermi_surface": {"r²SCAN": {"rho_lambda_1e-16_ohm_m2": {"along a": 48.7, "along b": 40.7, "along c": 69.4, "mean": 50.4}, "mean_speed_1e5_m_s": 3.76, "ballistic_conductance_1e15_S_m2": {"(001)": 0.117, "(100)": 0.146, "(010)": 0.162, "(110)": 0.165, "(101)": 0.122, "(011)": 0.155, "(111)": 0.156}}, "PBEsol": {"rho_lambda_1e-16_ohm_m2": {"along a": 52.8, "along b": 42.4, "along c": 75.7, "mean": 53.8}, "mean_speed_1e5_m_s": 3.48, "ballistic_conductance_1e15_S_m2": {"(001)": 0.107, "(100)": 0.136, "(010)": 0.154, "(110)": 0.156, "(101)": 0.113, "(011)": 0.147, "(111)": 0.148}}, "LAK": {"rho_lambda_1e-16_ohm_m2": {"along a": 51.5, "along b": 40.1, "along c": 72.3, "mean": 51.6}, "mean_speed_1e5_m_s": 3.8, "ballistic_conductance_1e15_S_m2": {"(001)": 0.112, "(100)": 0.141, "(010)": 0.163, "(110)": 0.164, "(101)": 0.118, "(011)": 0.155, "(111)": 0.155}}, "HSE06": {"rho_lambda_1e-16_ohm_m2": {"along a": 48.4, "along b": 45.2, "along c": 75.3, "mean": 53.5}, "mean_speed_1e5_m_s": 4.54, "ballistic_conductance_1e15_S_m2": {"(001)": 0.109, "(100)": 0.144, "(010)": 0.149, "(110)": 0.152, "(101)": 0.114, "(011)": 0.142, "(111)": 0.143}}, "r²SCAN with spin–orbit coupling": {"rho_lambda_1e-16_ohm_m2": {"along a": 59.5, "along b": 48.0, "along c": 75.4, "mean": 59.0}, "mean_speed_1e5_m_s": 2.86, "ballistic_conductance_1e15_S_m2": {"(001)": 0.103, "(100)": 0.12, "(010)": 0.139, "(110)": 0.14, "(101)": 0.109, "(011)": 0.133, "(111)": 0.134}}}, "at_0_K": {"Hall_coefficient_1e-10_m3_C": {"r²SCAN": {"equal_mean_free_paths": {"field along a": -0.75, "field along b": 1.34, "field along c": 11.7, "mean": 4.1}, "equal_relaxation_times": {"field along a": -13.7, "field along b": -10.6, "field along c": -2.58, "mean": -8.95}}, "PBEsol": {"equal_mean_free_paths": {"field along a": -2.17, "field along b": -1.86, "field along c": 13.1, "mean": 3.02}, "equal_relaxation_times": {"field along a": -17.9, "field along b": -17.8, "field along c": -3.77, "mean": -13.2}}, "LAK": {"equal_mean_free_paths": {"field along a": -0.345, "field along b": -2.55, "field along c": 11.1, "mean": 2.72}, "equal_relaxation_times": {"field along a": -14.8, "field along b": -15.2, "field along c": 1.84, "mean": -9.38}}, "HSE06": {"equal_mean_free_paths": {"field along a": 2.04, "field along b": 5.84, "field along c": 11.9, "mean": 6.6}, "equal_relaxation_times": {"field along a": -18.9, "field along b": -11.8, "field along c": -4.76, "mean": -11.8}}, "r²SCAN with spin–orbit coupling": {"equal_mean_free_paths": {"field along a": 19.9, "field along b": 14.1, "field along c": 38.8, "mean": 24.3}, "equal_relaxation_times": {"field along a": 8.92, "field along b": -0.866, "field along c": 17.9, "mean": 8.66}}}, "largest_change_of_a_component_with_finer_meshes_and_sheets_in_r²SCAN": {"equal_mean_free_paths": {"1e-10_m3_C": 0.017, "percent_of_the_largest_component": 0.1}, "equal_relaxation_times": {"1e-10_m3_C": 0.05, "percent_of_the_largest_component": 0.4}}}, "copper_calculated_likewise": {"Hall_coefficient_at_295_K_1e-10_m3_C": {"with_the_phonons'_scattering": {"r²SCAN": -0.399, "PBEsol": -0.389, "RPBE": -0.477}, "equal_mean_free_paths": {"r²SCAN": -0.357, "PBEsol": -0.358, "LAK": -0.35, "HSE06": -0.375}, "equal_relaxation_times": {"r²SCAN": -0.452, "PBEsol": -0.453, "LAK": -0.444, "HSE06": -0.472}}, "transverse_magnetoresistance_at_100_T_nm_percent": {"r²SCAN": 0.027, "PBEsol": 0.027, "LAK": 0.027, "HSE06": 0.028}}, "structure_in_r²SCAN": {"conventional_cell": {"lengths_A": [16.3662, 3.9248, 5.4629], "angles_deg": [90.0, 90.0, 90.0]}, "primitive_vectors_A": [[16.3662, 0.0, 0.0], [0.0, 3.9248, 0.0], [0.0, 0.0, 5.4629]], "fractional_sites": [["Pt", 0.0, 0.0, 0.0], ["Pt", 0.5, 0.0, 0.0], ["Pt", 0.25, 0.5, 0.2264], ["Pt", 0.75, 0.5, 0.7736], ["Pt", 0.1564, 0.0, 0.4473], ["Pt", 0.3436, 0.0, 0.4473], ["Pt", 0.8436, 0.0, 0.5527], ["Pt", 0.6564, 0.0, 0.5527], ["Pt", 0.1676, 0.0, 0.9433], ["Pt", 0.3324, 0.0, 0.9433], ["Pt", 0.8324, 0.0, 0.0567], ["Pt", 0.6676, 0.0, 0.0567], ["Pt", 0.0692, 0.5, 0.7018], ["Pt", 0.4308, 0.5, 0.7018], ["Pt", 0.9308, 0.5, 0.2982], ["Pt", 0.5692, 0.5, 0.2982], ["Al", 0.0, 0.0, 0.5], ["Al", 0.5, 0.0, 0.5], ["Al", 0.25, 0.5, 0.7053], ["Al", 0.75, 0.5, 0.2947], ["Al", 0.0913, 0.5, 0.1895], ["Al", 0.4087, 0.5, 0.1895], ["Al", 0.9087, 0.5, 0.8105], ["Al", 0.5913, 0.5, 0.8105]]}, "notes_on_the_results": {"doubts": ["The mean Hall coefficient's sign depends on the scattering: r²SCAN's for equal paths is the opposite of that for equal times, and so may be wrong.", "In r²SCAN its bands' parts of the mean Hall coefficient for equal paths nearly cancel, so unequal scattering could change even its sign."]}, "run_times": ["r²SCAN relaxation of the crystal, with a search for lower electronic states, in our DFT code (24 atoms): 806 s on 32 vCPUs (Intel Xeon).", "r²SCAN Fermi sheets at 295 K, with their orbits in a magnetic field, in our DFT code, in which at least one calculation stopped for want of memory: 262 s on 16 vCPUs (AMD EPYC 9R45).", "r²SCAN Fermi sheets at 295 K, with their orbits in a magnetic field, in our DFT code (24 atoms): 104 s on 16 vCPUs (Intel Xeon).", "r²SCAN Fermi sheets at 0 K, with their orbits in a magnetic field, in our DFT code, 2 runs (24 atoms): 145 to 348 s each on 16 vCPUs (AMD EPYC 9755, Intel Xeon).", "PBEsol Fermi sheets at 295 K, with their orbits in a magnetic field, in our DFT code, in which at least one calculation stopped for want of memory: 939 s on 16 vCPUs (AMD EPYC 9755).", "PBEsol Fermi sheets at 295 K, with their orbits in a magnetic field, in our DFT code (24 atoms): 186 s on 16 vCPUs (Intel Xeon).", "PBEsol Fermi sheets at 0 K, with their orbits in a magnetic field, in our DFT code (24 atoms): 113 s on 16 vCPUs (Intel Xeon).", "LAK Fermi sheets at 295 K, with their orbits in a magnetic field, in our DFT code (24 atoms): 329 s on 16 vCPUs (AMD EPYC 9R45).", "LAK Fermi sheets at 0 K, with their orbits in a magnetic field, in our DFT code (24 atoms): 102 s on 16 vCPUs (AMD EPYC).", "HSE06 Fermi sheets at 295 K, with their orbits in a magnetic field, in our DFT code (24 atoms): 941 s on 16 vCPUs (AMD EPYC 9755).", "HSE06 Fermi sheets at 0 K, with their orbits in a magnetic field, in our DFT code (24 atoms): 289 s on 16 vCPUs (Intel Xeon).", "r²SCAN with spin–orbit coupling Fermi sheets at 295 K, with their orbits in a magnetic field, in our DFT code, in which at least one calculation stopped for want of memory: 1,581 s on 16 vCPUs (AMD EPYC 9755).", "r²SCAN with spin–orbit coupling Fermi sheets at 295 K, with their orbits in a magnetic field, in our DFT code (24 atoms): 329 s on 16 vCPUs (Intel Xeon).", "r²SCAN with spin–orbit coupling Fermi sheets at 0 K, with their orbits in a magnetic field, in our DFT code (24 atoms): 605 s on 16 vCPUs (AMD EPYC 9755).", "r²SCAN Fermi sheets at 295 K, for the sum over their triangles, in our DFT code (24 atoms): 410 s on 16 vCPUs (AMD EPYC).", "PBEsol Fermi sheets at 295 K, for the sum over their triangles, in our DFT code, 2 runs (24 atoms): 104 to 350 s each on 16 vCPUs (AMD EPYC).", "r²SCAN with spin–orbit coupling Fermi sheets at 295 K, for the sum over their triangles, in our DFT code (24 atoms): 514 s on 16 vCPUs (AMD EPYC).", "r²SCAN with spin–orbit coupling Fermi sheets at 295 K, for the sum over their triangles, in our DFT code, in which at least one calculation stopped for want of memory: 188 s on 16 vCPUs (AMD EPYC).", "r²SCAN with spin–orbit coupling Fermi sheets at 295 K, for the sum over their triangles, in our DFT code (24 atoms): 1,448 s on 32 vCPUs (Intel Xeon)."]}